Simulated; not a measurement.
{"formula": "Gd4BCl5", "space_group": "C2/m", "property": "relaxed structure and formation energy", "method": {"name": "r²SCAN+rVV10", "program": "dft"}, "notes": ["A learned potential took the relaxation's first steps, and DFT finished it. No distortion of lower symmetry was looked for, except any that an order of spins or orbitals brings, so the crystal may be unstable against one.", "The hull is built from a list of measured and predicted phases of these elements, in the same method. Most of those were relaxed by a learned potential and then loosely by DFT, which in a few left the potential's cell as it was.", "A label such as Gd1 counts that element's sites, in the structure's order.", "Our list of phases has no other structure of this formula, so none was compared.", "Without a U, r²SCAN+rVV10 can turn an insulating oxide or halide with moments into a metal."], "caution": "Some of these results are doubtful; see the notes after them.", "structure": {"cell": {"a": 17.156, "b": 3.846, "c": 7.83, "beta": 105.02}, "sites": [["Gd", "4i", 0.1512, 0, 0.0878], ["Gd", "4i", 0.501, 0, 0.2221], ["B", "2a", 0, 0, 0], ["Cl", "2c", 0, 0, 0.5], ["Cl", "4i", 0.3289, 0, 0.1627], ["Cl", "4i", 0.3301, 0, 0.6518]], "relaxed_in": "r²SCAN+rVV10", "before_relaxation": {"source": "a calculated one from the Open Quantum Materials Database", "space_group": "C2/m", "cell": {"a": 17.423, "b": 3.867, "c": 7.932, "beta": 103.12}, "sites": [["Gd", "4i", 0.1476, 0, 0.0848], ["Gd", "4i", 0.4978, 0, 0.2184], ["B", "2a", 0, 0, 0], ["Cl", "2c", 0, 0, 0.5], ["Cl", "4i", 0.3281, 0, 0.1553], ["Cl", "4i", 0.3372, 0, 0.663]]}}, "values": {"formation_energy_eV_per_atom": -1.97, "energy_above_hull_meV_per_atom": 0, "cohesive_energy_eV_per_atom": 4.97, "band_gap_eV": 0.0, "states_at_fermi_level_per_eV_per_atom": 0.06, "unenhanced_sommerfeld_coefficient_mJ_per_K2_per_mol_of_atoms": 0.15, "density_g_per_cm3": 5.44, "volume_Å3_per_atom": 24.95, "magnetic_order": "antiferromagnetic", "kind_of_order_is_decided_in_this_method": true, "net_moment_μB_per_formula_unit": 0.0, "dimensions_of_bonding": 3, "is_polar": false, "nearest_neighbours_Å": {"Gd–B": 2.5, "Gd–Cl": 2.76}, "neighbours": {"Gd1": "1 B at 2.50 Å, 5 Cl (2 at 2.76, 2 at 2.83 and 1 at 2.95 Å) and 4 Gd (2 at 3.58 and 2 at 3.62 Å) [GdBCl₅ octahedron, angles 80 to 97°]", "Gd2": "2 B at 2.59 Å, 4 Cl (1 at 2.81, 1 at 2.87 and 2 at 2.91 Å) and 5 Gd (1 at 3.47, 2 at 3.58 and 2 at 3.62 Å) [GdB₂Cl₄ octahedron, angles 83 to 96°]", "B": "6 Gd (2 at 2.50 and 4 at 2.59 Å)", "Cl1": "4 Gd at 2.91 Å", "Cl2": "4 Gd (2 at 2.83, 1 at 2.87 and 1 at 2.95 Å)", "Cl3": "3 Gd (2 at 2.76 and 1 at 2.81 Å)"}, "lowest_mixture_of_other_formulas": [{"formula": "Gd3BCl3", "space_group": "I4_132", "share_of_atoms": 0.7, "formation_energy_eV_per_atom": -1.774, "structure_is_by_analogy": true}, {"formula": "GdCl2", "space_group": "R3m", "share_of_atoms": 0.3, "formation_energy_eV_per_atom": -2.429, "structure_is_from": "Alexandria"}], "energy_above_that_mixture_meV_per_atom": 0}, "notes_on_the_results": {"notes": ["The states at the Fermi level are averaged over about 0.1 eV. Its bands overlap so little that this average may be what gives it most of them, so they and the Sommerfeld coefficient are only rough.", "Through its 5 Cl, Gd1 shares edges with 4 Gd, and corners with 5 Gd (Gd–Cl–Gd 79 to 178°). Through its 4 Cl, Gd2 shares an edge with 1 Gd, and corners with 9 Gd (Gd–Cl–Gd 79 to 180°). That count leaves out B.", "The formation energy is relative to ferromagnetic hcp Gd, α-rhombohedral B and Cl₂ molecules.", "Any gap is under 0.05 eV, as the valence and conduction bands touch or nearly do.", "r²SCAN+rVV10 can choose the wrong magnetic order in a metal."], "on_the_method": {"known_error": "On compounds with a large volume per atom in our tests, it missed measured formation enthalpies by 0.06 eV per atom and volumes by 1.7% on average. Its competing phases and elements may have used any of our builds. Put on one zero, their energies agreed within 0.13 meV per atom in nine of ten, but about one magnetic run in fifty ended in another state."}}, "run_times": {"relaxation_and_ground_state": ["The learned potential PET-OMat, first guess at the structure, which DFT may not use (10 atoms): 12 s on 4 vCPUs (AMD EPYC).", "r²SCAN+rVV10 single point (10 atoms, 36 k-points, spin-polarised): 26 s on 4 vCPUs (Intel Xeon).", "r²SCAN+rVV10 single point, 30 runs (spin-polarised): from 11 s (10 atoms, 120 k-points, light settings) to 55 s (10 atoms, 450 k-points) on 16 vCPUs (Intel Xeon), summing to 12 min.", "r²SCAN+rVV10 relaxation, 2 runs (spin-polarised): 81 s (10 atoms, 160 k-points, 6 steps) and 2.3 min (20 atoms, 225 k-points, 5 steps) on 16 vCPUs (Intel Xeon).", "r²SCAN+rVV10 single point with band energies, 3 runs (20 atoms, 225 k-points, spin-polarised): from 60 s (bands at 21 k-points) to 1.8 min (bands at 57 k-points) on 16 vCPUs (Intel Xeon), summing to 4.5 min.", "Together these used 5.5 vCPU-hours."]}}